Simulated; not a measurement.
{"formula": "Rb2PbRhCl8", "space_group": "P-1", "property": "refractive index and optical absorption", "method": {"name": "r²SCAN+rVV10 by independent particles, moved to HSE06's gap, without excitons, local fields, phonons or spin–orbit coupling", "program": "dft", "known_error": "We have no test on magnets, and in our tests on 54 other crystals with direct gaps over 1.2 eV, it missed the refractive index measured below the gap by 3% on average."}, "notes": ["Spin–orbit coupling, which is left out, may change the gap and this spectrum.", "The onsets share the error of HSE06's gap. We have no test on such magnets, and in our tests on 44 magnetic insulators of 3d metals HSE06 missed the measured gap by 0.7 eV on average.", "The remaining notes are on the crystal's structure and ground state.", "Without spin–orbit coupling, the gap in r²SCAN+rVV10 of a compound of Pb, Bi or Po can be far wider than the real one, as it is in PbTe and Bi₂Te₃.", "r²SCAN+rVV10 can choose the wrong magnetic order, or give one to a crystal that really has none."], "caution": "Some of these results are doubtful; see the notes after them.", "structure": {"cell": {"a": 6.363, "b": 7.912, "c": 8.049, "alpha": 77.69, "beta": 72.54, "gamma": 73.39}, "sites": [["Rb", "2i", 0.3742, 0.3189, 0.3681], ["Pb", "1a", 0, 0, 0], ["Rh", "1c", 0, 0.5, 0], ["Cl", "2i", 0.1503, 0.5476, 0.6936], ["Cl", "2i", 0.1795, 0.0175, 0.658], ["Cl", "2i", 0.2495, 0.6447, 0.042], ["Cl", "2i", 0.2677, 0.2249, 0.0154]], "relaxed_in": "r²SCAN+rVV10", "starting_structure": "a calculated one from the Alexandria database"}, "values": {"refractive_index_at_long_wavelengths": 2.28, "electronic_permittivity": 5.2, "refractive_index_at_589_nm": 1.8, "refractive_index_at_589_nm_by_polarisation": {"at 8° from b": 1.21, "at 13° from a": 1.98, "at 26° from c": 2.1}, "birefringence_at_long_wavelengths": 0.556, "birefringence_at_589_nm": 0.887, "abbe_number": null, "onset_of_direct_absorption_at_1_per_μm_eV": 0.87, "onset_above_band_gap_eV": 0.11, "onset_of_direct_absorption_at_10_per_μm_eV": 0.87, "direct_absorption_at_589_nm_per_μm": 2.8, "efficiency_of_an_ideal_solar_cell_0.5_μm_thick_by_direct_absorption_percent": 20.1}, "ground_state": {"method": "r²SCAN+rVV10", "program": "dft", "energy_above_hull_meV_per_atom": 92, "magnetic_order": "antiferromagnetic"}, "notes_on_the_results": {"notes": ["Every transition is moved up by 0.51 eV, which makes the least direct gap 0.87 eV, as in HSE06. The band gap in HSE06 is 0.76 eV, and without phonons nothing is absorbed between the two.", "The transition across r²SCAN+rVV10's least direct gap is weak: its Kane energy 2|p|²/m is 0.09 eV, as a mean over polarisations. No transition at that point up to 3.0 eV higher has a mean Kane energy of 1 eV. But absorption is strong just above that gap, so the transition across the least direct gap doesn't describe the edge.", "Up to 8 eV, the mean ε₂, smoothed by 0.1 eV, has 5 peaks, of which the lowest in energy and the most prominent are 4.8 at 1.5 eV, 3.1 at 3.5 eV, 2.7 at 4.6 eV and 4.0 at 6.0 eV.", "Light of 589 nm lies above the direct gap, so the index there is the real part of a complex one, which we haven't tested and which can change fast with the wavelength. The mean index rises by 0.2479 from 656 to 486 nm, for an Abbe number of 3.3, which doesn't count, since the crystal absorbs at or near those wavelengths.", "Sunlight (AM1.5G) offers 57.3 mA/cm² above the band gap of 0.76 eV, of which a film 500 nm thick on a mirror, with no reflection at its front, absorbs 46.3 by direct transitions. With only the radiative loss of a perfect absorber with that gap, a film's efficiency would be 20.1%. That is as uncertain as the absorption near the edge.", "The shift exceeds the gap that it corrects, so the strength of the absorption near the edge is uncertain. Where that absorption is strong, the index is uncertain too, even at long wavelengths. In a magnet one shift for all transitions is crude, and those within an ion's own shell, which colour many such crystals, are missing. With Pb, spin–orbit coupling could lower the edge by anything from almost nothing to about 1.2 eV, and no value from this spectrum is corrected for that. If p, d or f levels of Pb form a band edge, spin–orbit coupling mixes them, which can brighten a weak or forbidden transition, though not one that parity forbids."]}, "run_times": {"this_property": ["HSE06 single point with band energies, 2 runs (24 atoms, 12 k-points, bands at 7 k-points, spin-polarised): 71 s to 1.8 min each on 32 vCPUs (Intel Xeon).", "PBEsol+U single point (24 atoms, 4 k-points, spin-polarised): 12 s on 4 vCPUs (Intel Xeon).", "HSE06 single point (24 atoms, 12 k-points, spin-polarised): 44 s on 32 vCPUs (Intel Xeon).", "r²SCAN+rVV10 single point with independent-particle optics (24 atoms, 144 k-points, 243 bands, k·p interpolation between the k-points, spin-polarised): 5.7 min on 16 vCPUs (Intel Xeon).", "r²SCAN+rVV10 single point with independent-particle optics (24 atoms, 144 k-points, 1 k-point for the optics, 42 empty bands, spin-polarised): 94 s on 16 vCPUs (AMD EPYC).", "Together these used 3.9 vCPU-hours."]}}